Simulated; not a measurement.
{"formula": "BaBeTh2N4", "space_group": "Cmcm", "property": "refractive index and optical absorption", "method": {"name": "r²SCAN by independent particles, moved to HSE06's gap, without excitons, local fields, phonons or spin–orbit coupling", "program": "dft", "known_error": "In our tests on 54 crystals with direct gaps over 1.2 eV, it missed the refractive index measured below the gap by 3% on average, while Abbe numbers were about a quarter too high, and absorption near the edge was often only half the measured."}, "notes": ["The onsets share the error of HSE06's gap. In our tests on 150 semiconductors to which it gave 1 to 4 eV, HSE06 missed the measured gap by 0.3 eV on average, and was up to about 1 eV too narrow in ionic ones.", "Coordinates of k are in the reciprocal axes of the conventional cell.", "The remaining notes are on the crystal's structure and ground state.", "The gap in r²SCAN is typically 20 to 30% too narrow, by our tests.", "With spin–orbit coupling a gap in r²SCAN is usually too narrow, so it needn't be nearer the real one than the gap without."], "caution": "Some of these results are doubtful; see the notes after them.", "structure": {"cell": {"a": 3.704, "b": 12.376, "c": 11.62}, "sites": [["Ba", "4c", 0, 0.0937, 0.25], ["Be", "4c", 0, 0.8072, 0.25], ["Th", "8f", 0, 0.3671, 0.0579], ["N", "4a", 0, 0, 0], ["N", "4c", 0, 0.4112, 0.25], ["N", "8f", 0, 0.2505, 0.6199]], "relaxed_in": "r²SCAN", "starting_structure": "a calculated one from the Alexandria database"}, "values": {"refractive_index_at_long_wavelengths": 2.53, "electronic_permittivity": 6.39, "refractive_index_at_589_nm": 2.7, "refractive_index_at_589_nm_by_polarisation": {"along a": 2.77, "along b": 2.69, "along c": 2.65}, "birefringence_at_long_wavelengths": 0.061, "birefringence_at_589_nm": 0.122, "abbe_number": null, "onset_of_direct_absorption_at_1_per_μm_eV": 2.51, "onset_above_band_gap_eV": 0.7, "onset_of_direct_absorption_at_10_per_μm_eV": 3.29, "direct_absorption_at_589_nm_per_μm": 0, "efficiency_of_an_ideal_solar_cell_0.5_μm_thick_by_direct_absorption_percent": 8.4}, "ground_state": {"method": "r²SCAN", "program": "dft", "energy_above_hull_meV_per_atom": 7, "magnetic_order": "none"}, "notes_on_the_results": {"notes": ["Every transition is moved up by 0.66 eV, which makes the least direct gap 2.22 eV, as in HSE06. The band gap in HSE06 is 1.81 eV, and without phonons nothing is absorbed between the two.", "The transition across r²SCAN's least direct gap, at the zone-boundary point k = (0, 1, 0), is forbidden or nearly so: its Kane energy 2|p|²/m is under 0.01 eV. The first transition at that point whose mean Kane energy is 1 eV or more lies 0.95 eV higher.", "Some polarisation reaches 1 per μm at 2.47 eV, and at 2.69 eV all of them do, a spread of 0.22 eV. By axis, it is first reached at 2.47 eV along a, 2.57 eV along b and 2.69 eV along c.", "Up to 9 eV, the mean ε₂, smoothed by 0.1 eV, has peaks of 6.9 at 4.8 eV and 8.2 at 6.3 eV.", "The mean index rises by 0.2216 from 656 to 486 nm, for an Abbe number of 7.7, which doesn't count, since the crystal absorbs at or near those wavelengths.", "Sunlight (AM1.5G) offers 19.3 mA/cm² above the band gap of 1.81 eV, of which a film 500 nm thick on a mirror, with no reflection at its front, absorbs 6.2 by direct transitions. With only the radiative loss of a perfect absorber with that gap, a film's efficiency would be 8.4%. With so indirect a gap a real film also absorbs with a phonon's help, as silicon does, and could be far more efficient.", "Spin–orbit coupling, which is left out, narrows the least direct gap by 0.27 eV, and may move the onsets by as much. The absorption at 589 nm could then be much stronger. A solar cell's efficiency could be far from this one."]}, "run_times": {"this_property": ["HSE06 single point (16 atoms, 96 k-points): 30 s on 16 vCPUs (Intel Xeon).", "r²SCAN single point with independent-particle optics (16 atoms, 80 k-points, 40-point k-mesh for the optics, 169 bands, k·p interpolation between the k-points): 3.5 min on 4 vCPUs (Intel Xeon).", "r²SCAN single point with independent-particle optics (16 atoms, 80 k-points, 1 k-point for the optics, 83 empty bands): 53 s on 4 vCPUs (Intel Xeon).", "Together these used 25 vCPU-minutes."]}}